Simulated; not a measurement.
{"formula": "Hf4FeCo", "space_group": "I422", "property": "Bader charges", "method": {"name": "r²SCAN, with Bader's analysis of the density", "program": "our DFT code", "known_error": "In our tests on over 100 crystals, our DFT code's and VASP's mean charges of an element differed by 0.01 e in the median, and by about 0.3 e at most, in perchlorates, where our DFT code's match a calculation with all the electrons."}, "notes": ["A Bader charge is not an oxidation state: in a salt it's usually smaller, and in an alloy it also counts how the atoms share the space.", "Our own script averages the atoms' charges, and gives any maximum of the density on a bond between two like atoms of a non-metal or metalloid to those atoms.", "Electrons between the atoms, as in an electride, count as an atom's unless the density has a maximum there.", "The values leave out spin–orbit coupling.", "The remaining notes are on the crystal's structure and ground state.", "r²SCAN puts the magnetic metals Cr, Fe and Co too low in energy beside many of their compounds, so one that has been made can seem unstable, most of all where that element is among its competing phases.", "r²SCAN can give a metal moments that are too large, or that the real one lacks, and can choose the wrong order."], "caution": "The crystal's structure or ground state is in some doubt; see the notes after the results.", "values": {"mean_charges_e": {"Hf": 0.93, "Fe": -1.81, "Co": -1.9}, "mean_basin_volumes_Å3": {"Hf": 17.3, "Fe": 19.3, "Co": 19.3}}, "structure": {"cell": {"a": 6.206, "c": 5.601}, "sites": [["Hf", "8j", 0.3228, 0.8228, 0.25], ["Fe", "2a", 0, 0, 0], ["Co", "2b", 0, 0, 0.5]], "relaxed_in": "r²SCAN", "starting_structure": "a calculated one from the Alexandria database"}, "ground_state": {"method": "r²SCAN", "program": "our DFT code", "energy_above_hull_meV_per_atom": 88, "magnetic_order": "antiferromagnetic"}, "notes_on_the_results": {"notes": ["The remaining notes are on the crystal's structure and ground state.", "In its magnetic order, a distortion strains the crystal by up to 0.3%, which is averaged out in the structure that is given."]}, "run_times": {"this_property": ["Our DFT code, r²SCAN single point with Bader charges (12 atoms, 384 k-points, spin-polarised): 2.1 min on 16 vCPUs (AMD EPYC)."]}}